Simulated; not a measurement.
{"formula": "PtAuZn2", "space_group": "P4/mmm", "property": "Mössbauer parameters", "of": {"nucleus": "197Au"}, "method": {"name": "r²SCAN", "program": "dft", "known_error": "Those of linear gold(I) were 11 to 38% too small, and those of square-planar gold(III) up to 1.9 mm/s off, most of all where the measured one is near zero."}, "notes": ["Spin–orbit coupling is left out, which can move the gradients at and beside Pt and Au. In our tests it moved some heavy elements' by next to nothing, and Bi's in Bi₂Se₃ by over half."], "caution": "The crystal's structure or ground state is in some doubt; see the notes after the results.", "values": {"sites": {"Au": {"isomer_shift_mm_per_s": null, "quadrupole_splitting_mm_per_s": 1.11, "Vzz_1e21_V_per_m2": 10.5, "asymmetry": 0, "Vzz_axis": "along c"}}}, "structure": {"cell": {"a": 2.867, "c": 7.265}, "sites": [["Pt", "1a", 0, 0, 0], ["Au", "1b", 0, 0, 0.5], ["Zn", "2h", 0.5, 0.5, 0.2358]], "relaxed_in": "r²SCAN", "starting_structure": "a calculated one from the Alexandria database"}, "ground_state": {"method": "r²SCAN", "program": "dft", "energy_above_hull_meV_per_atom": 15, "magnetic_order": "none"}, "notes_on_the_results": {"notes": ["The parameters are for atoms at rest. Velocities are for the γ ray of 77.3 keV. The splitting has the sign of eQVzz, for the ground level's tabulated quadrupole moment Q of +547 mb (Stone, IAEA, INDC(NDS)-0833, 2021).", "At Au the isomer shift comes out as +1.73 mm/s.", "By Löwdin's projections in the DFT code, Au's d orbitals hold 9.77 electrons, and dxy + dx²−y² − (dxz + dyz)/2 − dz² is −0.02, with z along the axis of Vzz. These counts move charge from anions to cations, so they compare only between sites with like neighbours, and to about 0.03 electron. A positive imbalance makes Vzz more positive, but uneven p orbitals, which aren't counted, often outweigh it.", "The isomer shift is against a source in Pt, from the density at the nucleus by a straight line that is fitted to the measured shifts of 12 sites. It misses those by nearly a fifth of their range, so the shift isn't given as a value.", "The remaining notes are on the crystal's structure and ground state.", "Learned potentials relaxed some other structures of this formula and put them higher, and DFT didn't calculate them, so one may still be lower."]}, "run_times": {"this_property": ["r²SCAN single point with electric field gradients (4 atoms, 16,820 k-points): 2.3 min on 4 vCPUs (Intel Xeon).", "r²SCAN single point with electric field gradients on a coarser k-mesh as a check (4 atoms, 6,272 k-points): 42 s on 4 vCPUs (Intel Xeon).", "r²SCAN single point (4 atoms, 3,468 k-points): 20 s on 4 vCPUs (AMD EPYC).", "Together these used 13 vCPU-minutes."]}}